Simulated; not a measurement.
{"formula": "LaMgSn", "space_group": "P4/nmm", "property": "optical response and colour of a metal", "method": {"name": "r²SCAN", "program": "dft", "known_error": "In our tests on 21 metals, its reflectance near 633 nm missed the measured one by 4 percentage points in the median, but by 19 to 28 in copper, TiN and AuAl₂, and in an earlier test by 38 in VN."}, "notes": ["The spectrum is that of independent particles, without local fields or spin–orbit coupling. The free electrons' damping isn't calculated, but taken as 0.1 eV. The transitions between bands are smeared by 0.1 eV, and their lifetimes, which would smooth peaks and dips, are left out.", "A reflectance is a flat surface's at normal incidence, and the colour is that of its mirror reflection in daylight. They and ε are means over polarisations. The film is free-standing and has that mean ε, and the sunlight is AM1.5G. The sphere is far smaller than the wavelength, and a value for a range is a mean over photon energy.", "These are the figures of the magnetic order that is given, and can change much with that order. The plasma energy and colour can be far off if the moments are false. r²SCAN misplaces the f levels of La, so the transitions from or to them are unreliable.", "The lowest plasmon is taken as the first energy at which ε₁ rises through zero with an ε₂ under 2, or under 5 if that zero is sharp. The strongest peak of energy loss can lie far higher. Over 8 eV ε₁ often grazes zero, so the plasmon can be many eV wide, and another zero could have counted. Its energy hasn't been tested against measurement.", "The remaining notes are on the crystal's structure and ground state.", "r²SCAN can give a metal moments that are too large, or that the real one lacks, and can choose the wrong order."], "values": {"unscreened_plasma_energy_of_free_electrons_eV": 1.97, "polarisation_of_plasmon_and_onset": "none, as they are those of the mean ε", "lowest_plasmon_eV": 12.37, "interband_onset_eV": null, "reflectance_percent": {"450 nm": 54, "550 nm": 49, "633 nm": 52, "650 nm": 52}, "permittivity_at_633_nm": {"ε1": 10, "ε2": 23}, "interband_ε2": {"0.5 eV": 17, "0.75 eV": 15, "1 eV": 19, "1.25 eV": 16, "1.5 eV": 14, "2 eV": 22, "3 eV": 18, "5 eV": 7.8}, "colour_CIELAB": {"L*": 76, "a*": 3, "b*": -3, "C*": 4}, "sunlight_absorbed_by_an_opaque_piece_percent": 51, "daylight_through_a_10_nm_film_percent": 21, "width_of_hyperbolic_range_eV": 0.0, "absorption_of_a_small_sphere_in_water_um2_per_um3": {"400 to 700 nm": 11, "700 to 1350 nm": 3.7}, "mean_interband_ε2_from_800_to_2500_nm": 16}, "structure": {"origin_choice": 2, "cell": {"a": 4.581, "c": 8.151}, "sites": [["La", "2c", 0.25, 0.25, 0.3506], ["Mg", "2a", 0.75, 0.25, 0], ["Sn", "2c", 0.25, 0.25, 0.7683]], "relaxed_in": "r²SCAN", "starting_structure": "a calculated one from the Alexandria database"}, "ground_state": {"method": "r²SCAN", "program": "dft", "energy_above_hull_meV_per_atom": 16, "magnetic_order": "ferromagnetic"}, "notes_on_the_results": {"notes": ["The free electrons' plasma energy is 1.97 eV (2.0 across c and 1.9 along c). The mean ε₁ first rises through zero at 0.35 eV, but with an ε₂ of 27 that is too damped to count as a plasmon. The lowest zero that is sharp, or has little loss, is the plasmon at 12.37 eV.", "Up to 8 eV, the mean ε₂ of the transitions between bands has local peaks of 19 at 1.0 eV and 23 at 1.9 eV. It is already over 1 at 0.3 eV, the lowest energy that is looked at, so no onset is given. A clear window, in which it stays under 1 just above the plasmon, is looked for only where the plasmon lies under 5 eV.", "The absorption of a small sphere of it in water has no strong, clear peak between 0.5 and 5 eV, but rises to 69 μm² per μm³ by 5 eV. The sphere's plasmon needs ε₁ near −3.5 and a small ε₂.", "From 2.62 eV to 2.94 eV, ε₁ is negative for one polarisation and positive for another. But to count as hyperbolic it has to be larger in size than ε₂ in both, and no such range is 0.05 eV wide. Within that stretch it comes nearest at 2.71 eV, where ε is 3.2 + 19i across c and −4.7 + 27i along c.", "The remaining notes are on the crystal's structure and ground state.", "The crystal lies 16 meV per atom above another structure of this formula, one built by analogy with a form of PrMgSn, in space group I4/mmm."]}, "run_times": {"this_property": ["r²SCAN single point with independent-particle optics (6 atoms, 512 k-points, 109 bands, k·p interpolation between the k-points, spin-polarised): 3.0 min on 4 vCPUs (Intel Xeon)."]}}